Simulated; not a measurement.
{"formula": "Zr5MnSb3", "space_group": "P-62m", "property": "vacancy", "of": {"defect": "Mn vacancy", "charge": 0}, "method": {"name": "r²SCAN supercell, relaxed in a fixed cell", "program": "dft", "known_error": "In 25 pure metals the vacancy's energy was 0.3 eV from the measured one on average and up to 1.1 eV off; no alloy or metallic compound was checked, and of magnetic compounds only two oxides, whose O vacancies were 0.3 and 0.9 eV too high."}, "notes": ["It is in an antiferromagnetic supercell of 72 atoms that repeats every 10.5 Å.", "In the compound the chemical potential of Mn is at most its element's, and wherever it is lower, the vacancy costs less by as much.", "The values leave out spin–orbit coupling.", "The remaining notes are on the crystal's structure and ground state.", "r²SCAN can give a metal moments that are too large, or that the real one lacks, and can choose the wrong order."], "values": {"formation_energy_with_its_atom_put_in_its_element_eV": 0.24, "the_same_with_no_atom_moved_eV": 0.4, "element_as": "antiferromagnetic δ-Mn (space group Im-3m, lower in r²SCAN than its usual form)", "change_of_net_moment_muB": 4.3}, "structure": {"cell": {"a": 8.689, "c": 5.826}, "sites": [["Zr", "3f", 0.2555, 0, 0], ["Zr", "3g", 0.7137, 0, 0.5], ["Zr", "4h", "1/3", "2/3", 0.2518], ["Mn", "2e", 0, 0, 0.2854], ["Sb", "3f", 0.6093, 0, 0], ["Sb", "3g", 0.3725, 0, 0.5]], "relaxed_in": "r²SCAN", "starting_structure": "a calculated one from the Materials Cloud three-dimensional crystals database, as copied in the data set Massive Atomic Diversity"}, "ground_state": {"method": "r²SCAN", "program": "dft", "energy_above_hull_meV_per_atom": 56, "magnetic_order": "antiferromagnetic"}, "notes_on_the_results": {"notes": ["Relaxing moves the nearest atoms: 1 Mn by 0.23 Å outwards; 6 Zr by 0.10 Å inwards on average.", "A learned potential (PET-OMat) gave DFT its first guess. It also pushed the atoms around this vacancy to look for other minima, and the lowest that it reached in that way led DFT to a higher form. Also relaxed: the same site from a pushed guess, 0.12 eV higher (its largest move is Mn's 1.15 Å and its shortest new contact is Mn–Zr at 3.55 Å).", "The remaining notes are on the crystal's structure and ground state.", "The crystal's relaxation began in space group P6_3/mcm with 18 atoms in the primitive cell, and didn't keep that symmetry.", "Against the structure on which the magnetic orders were first compared, the lowest one's relaxation shifts atoms by up to 0.21 Å."]}, "run_times": {"this_property": ["The learned potential PET-OMat, relaxations of a supercell with a vacancy (71 atoms, 1 defect position): 38 s on 16 vCPUs (Intel Xeon).", "r²SCAN relaxation in a fixed cell, 3 runs (15 k-points, spin-polarised): from 8.5 min (72 atoms, 5 steps) to 13 min (71 atoms, 6 steps) on 16 vCPUs (Intel Xeon), summing to 32 min.", "r²SCAN single point, 3 runs (spin-polarised): from 1.7 min (36 atoms, 30 k-points) to 7.8 min (36 atoms, 240 k-points) on 16 vCPUs (Intel Xeon), summing to 14 min.", "r²SCAN single point, 2 runs (71 atoms, 120 k-points, spin-polarised): 20 to 22 min each on 32 vCPUs (Intel Xeon).", "Together these used 35 vCPU-hours.", "Its runs, timed or not, include those on the perfect crystal, but not any shared ones behind its element's energy."]}}